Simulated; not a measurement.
{"formula": "Hf2Mn", "space_group": "Fd-3m", "property": "phonon-limited electrical resistivity", "method": {"name": "An attempt at harmonic phonons and their coupling to each spin's electrons by linear response in PBEsol, without spin–orbit coupling", "program": "dft", "known_error": "It leaves out magnons and disorder of the spins, and in our tests it gave 0.24 to 0.79 times the measured resistivities of seven magnets that are ordered at 300 K, and Fe's current a polarisation of 21%, against 77% measured in a film (arXiv:2412.20531)."}, "notes": ["It's in PBEsol since we don't run r²SCAN's linear response on magnets.", "The remaining notes are on the crystal's structure and ground state.", "r²SCAN can give a metal moments that are too large, or that the real one lacks, and can choose the wrong order.", "r²SCAN's large moments on Mn made several metals' volumes over 5% too large in our tests."], "caution": "The crystal's structure or ground state is in some doubt; see the notes after the results.", "structure": {"origin_choice": 2, "cell": {"a": 12.25}, "sites": [["Hf", "16c", 0, 0, 0], ["Hf", "48f", 0.4363, 0.125, 0.125], ["Mn", "32e", 0.2113, 0.2113, 0.2113]], "relaxed_in": "r²SCAN", "starting_structure": "a calculated one from the Materials Project"}, "values": {"resistivity_300K_microohm_cm": null}, "ground_state": {"method": "r²SCAN", "program": "dft", "energy_above_hull_meV_per_atom": 37, "magnetic_order": "antiferromagnetic"}, "notes_on_the_results": {"notes": ["No value is given. PBEsol loses its moments, so the response would be of another state than the ground state's. Either state may be the real one.", "The remaining notes are on the crystal's structure and ground state.", "Learned potentials relaxed some other structures of this formula and put them higher, and DFT didn't calculate them, so one may still be lower.", "In its magnetic order, a distortion strains the crystal by up to 0.4% and shifts atoms by up to 0.03 Å, which is averaged out in the structure that is given."]}, "run_times": {"this_property": ["PBEsol single point, 2 runs (24 atoms): 47 s (6×6×6 k-mesh) and 52 s (3×3×3 k-mesh, spin-polarised) on 4 vCPUs (AMD EPYC).", "PBEsol single point (24 atoms, 6×6×6 k-mesh, spin-polarised): 66 s on 16 vCPUs (AMD EPYC).", "PBEsol relaxation, 2 runs (24 atoms, 5×5×5 k-mesh): 21 s (4 steps) and 1.9 min (spin-polarised, 8 steps) on 16 vCPUs (AMD EPYC).", "Together these used 60 vCPU-minutes."]}}